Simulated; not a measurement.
{"material": "amorphous SiO₂/largely crystalline HfO₂ with an oxide layer of 50% Be and 50% Mg, at 10.9×10¹⁴ cations/cm²", "family": "thinner and thicker dipole layers between amorphous silica and largely crystalline hafnia", "design": {"dopant": "Be", "codopant": "Mg", "share": 50, "cations": 12}, "added_cations_1e14_per_cm2": {"Be": 5.44, "Mg": 5.44}, "method": "Learned potentials made this structure. NEP89 quenched the two films, and PET-MAD relaxed them, and then, with every mass set to 25 u, melted the middle of the stack at 5000 K, held it at 3200 K for 4.5 ps, cooled it to 1400 K in 9 ps and then to 100 K, and relaxed it. r²SCAN at 500 eV (PAW, Γ point, dipole correction) then relaxed it for up to 12 steps, towards 0.12 eV/Å. Atoms tagged 0 stayed where the potentials put them, and those tagged 2 moved as one body. The undoped stacks' and crystalline oxides' values were calculated beforehand in the DFT code, with the same PAW files. A threshold shift is the vacuum step of a blank, which is the same stack with a layer of HfO₂, less this stack's. The blank's layer has as many cations as this one. What HSE06 adds to the blank is taken from a blank with eight. No cell was tested for whether bonds still join the silica to the hafnia.", "check_against_measurements": "At this dose the method failed its check. With La, Al and Y, mean shifts from the blank were 0.37 V off, where predicting no shift gives 0.29, though the three came out in the measured order. From the stack with no layer, which wasn't the check's zero, they were 0.20 V off. The measured values were interpolated or scaled from other doses, and the other elements and quantities are unchecked at this one. No measured shift was compared for Be. Measured with Mg alone, in other stacks: −0.2 V (Ritzenthaler et al., ICICDT 2015) and −0.5 V (Sato et al., VLSI Symposium 2008), both at unknown doses.", "limits": "There is no silicon channel, gate metal or fixed charge, and the layer was put at the interface by hand. The potentials have no explicit long-range electrostatics. PET-MAD's energies favour large dipoles more than r²SCAN's do, so it probably exaggerates differences between layers. The slab's free faces can set its gap. The melt's height is fixed by an assumed volume for each oxide, which the added thickness mostly repeats.", "note": "This is one small glass. Its step scatters from glass to glass by 0.6 to 1.2 V, depending on the layer, so only the mean of many is a prediction. A state's shares are as the DFT code divides it among the atoms, and another division would give other shares.", "zero_of_the_shifts": "The blank only adds HfO₂ to HfO₂, which should shift nothing, yet its vacuum step lies 0.41 ± 0.05 V from that of the stack with no layer, for an unknown cause. So the zero of these shifts is unsure by about that much, and those from the blank were mostly more negative than the measured ones. This layer's mean shift is negative from the blank and positive from the stack with no layer, so the calculation doesn't show which way it moves a threshold.", "threshold_shift_of_all_cells_V": {"mean": -0.399, "standard_error": 0.084, "cells": 128, "mean_from_the_stack_with_no_layer": 0.011}, "r2SCAN": {"vacuum_step_hafnia_less_silica_eV": -1.632, "slab_gap_eV": 4.114, "highest_filled_state_shares": {"Si": 0.04, "O": 0.95, "Hf": 0.0, "Mg": 0.02, "Be": 0.0}, "lowest_empty_state_shares": {"Si": 0.0, "O": 0.4, "Hf": 0.6, "Mg": 0.0, "Be": 0.0}, "threshold_shift_V": 0.128, "largest_force_left_eV_per_angstrom": 0.072, "dopants": {"Be": {"effective_coordination_number": 3.08, "oxygen_bond_angstrom": 1.57, "share_of_its_oxygens_on_Si": 0.31, "share_of_its_oxygens_on_Hf": 0.5}, "Mg": {"effective_coordination_number": 4.09, "oxygen_bond_angstrom": 2.04, "share_of_its_oxygens_on_Si": 0.47, "share_of_its_oxygens_on_Hf": 0.42}}, "Si_O_Si_bridges": 43, "oxygens_on_one_Si": 10, "O_O_bonds": 0}, "structure_from_the_learned_potentials": {"cell_angstrom": [10.5, 10.5, 28.0], "elements": "Si O Si O O O O O O Si O O Si O O O Si O O O Si O O O Si O O O O O Si O Si Si Si Si Si Si O O O O O Si Si O O O Si O O Si O Si Si O O Si O Si O O O O Si O O O O O Si O O Hf O O O O O O O O Hf Hf O Hf O O Hf O O O O O O O O O Hf Hf Hf Hf Hf Hf Hf O Hf O O O O O Hf Hf Hf Hf O O O Hf O O O Hf O O O Hf O O O O O Hf Hf O O O O Hf O Hf O O Mg O O Mg O Be Be Be Be O Mg O O Be O Mg O O O Mg O Be O Mg", "tags": "001010011000010001111111000001010000111000110110110101100110010001101110211221221112112121212112221212111221111211212211222211222212122112121221111111111111111111111111", "positions_angstrom": [[4.132, 8.754, 5.728], [2.688, 8.373, 5.027], [0.796, 9.694, 11.216], [7.721, 10.191, 6.09], [8.096, 7.244, 12.26], [3.812, 10.216, 6.336], [1.936, 1.716, 5.847], [2.066, 2.056, 10.4], [4.751, 8.26, 11.776], [5.612, 3.394, 6.44], [0.353, 2.418, 7.937], [10.269, 0.332, 6.443], [8.254, 7.881, 8.264], [9.253, 2.882, 10.109], [8.756, 3.938, 7.699], [3.432, 5.638, 8.147], [9.342, 2.672, 8.53], [1.253, 10.294, 9.762], [9.55, 4.43, 14.299], [6.612, 2.663, 10.304], [3.676, 8.91, 10.811], [4.163, 3.514, 10.453], [8.223, 1.071, 11.731], [9.964, 5.899, 11.25], [0.407, 1.832, 6.398], [3.043, 1.366, 8.116], [9.001, 9.326, 8.247], [4.945, 4.82, 6.017], [0.233, 7.231, 5.348], [10.21, 8.51, 10.982], [9.237, 6.753, 5.787], [3.445, 8.004, 9.489], [8.638, 3.799, 6.072], [2.546, 6.866, 8.772], [3.883, 5.871, 6.592], [1.753, 7.31, 5.874], [1.115, 5.801, 11.449], [7.987, 2.549, 11.096], [3.806, 10.447, 10.237], [9.83, 2.774, 5.571], [2.514, 5.866, 5.696], [5.71, 3.415, 8.045], [9.176, 1.901, 13.996], [8.398, 3.352, 13.897], [7.04, 8.724, 5.87], [3.01, 2.408, 12.746], [2.248, 9.073, 11.811], [8.46, 1.379, 8.052], [5.618, 3.842, 9.705], [0.162, 0.235, 12.301], [4.424, 7.41, 6.616], [9.108, 7.323, 11.033], [5.634, 8.903, 5.066], [2.85, 3.122, 11.306], [9.17, 0.571, 12.971], [9.16, 6.843, 7.41], [8.917, 5.226, 5.359], [2.57, 0.79, 9.56], [8.126, 7.35, 9.751], [3.354, 1.25, 6.548], [6.888, 8.104, 7.392], [1.183, 6.488, 12.935], [7.098, 3.296, 5.775], [4.581, 2.198, 6.036], [8.854, 0.055, 7.202], [6.999, 3.675, 14.721], [3.752, 0.273, 14.266], [1.863, 7.658, 7.494], [6.028, 5.297, 10.199], [1.613, 6.387, 10.011], [3.309, 1.848, 14.255], [8.114, 7.74, 5.124], [9.245, 1.512, 22.919], [6.892, 1.509, 17.624], [8.18, 8.451, 19.234], [6.436, 1.51, 22.969], [9.246, 5.015, 22.917], [0.254, 8.501, 18.834], [1.506, 3.261, 21.158], [4.001, 8.511, 22.92], [8.165, 10.292, 17.385], [0.253, 6.725, 17.052], [1.538, 8.608, 17.083], [0.04, 10.259, 22.546], [8.041, 3.616, 12.329], [4.233, 3.186, 18.796], [3.996, 1.517, 22.915], [2.826, 5.02, 19.282], [7.873, 1.512, 21.446], [8.217, 1.508, 19.328], [4.037, 6.76, 20.96], [5.384, 1.444, 19.011], [9.252, 8.513, 22.92], [5.334, 4.891, 19.081], [1.8, 8.054, 15.126], [3.993, 5.015, 22.921], [6.435, 5.01, 22.971], [4.031, 3.268, 20.96], [6.718, 4.984, 17.633], [5.29, 6.761, 22.546], [7.096, 8.506, 17.389], [2.625, 5.012, 21.444], [9.512, 3.281, 18.788], [9.545, 6.759, 18.874], [4.132, 6.65, 18.933], [6.756, 3.262, 21.157], [0.043, 6.761, 22.542], [0.172, 5.017, 18.977], [6.978, 8.438, 15.31], [0.375, 10.285, 17.015], [0.192, 1.575, 18.808], [9.282, 3.26, 20.963], [1.608, 5.013, 17.487], [1.594, 1.558, 17.269], [7.873, 5.012, 21.446], [4.072, 10.335, 18.82], [9.285, 10.26, 20.962], [1.186, 5.012, 22.967], [8.13, 5.093, 19.303], [9.615, 10.286, 18.769], [1.186, 1.51, 22.973], [6.442, 8.513, 22.972], [6.759, 10.26, 21.154], [5.285, 3.262, 22.544], [2.914, 6.756, 17.325], [4.52, 8.101, 14.836], [6.761, 6.763, 21.159], [5.293, 10.26, 22.544], [1.509, 10.262, 21.158], [4.036, 10.258, 20.963], [5.533, 9.778, 17.517], [9.286, 6.763, 20.96], [2.822, 3.309, 17.385], [2.628, 8.513, 21.446], [2.622, 1.512, 21.447], [5.871, 7.128, 18.154], [2.83, 1.48, 19.201], [1.512, 6.763, 21.152], [6.316, 1.193, 15.743], [0.036, 3.26, 22.546], [0.336, 3.379, 16.966], [7.878, 8.512, 21.447], [1.193, 8.51, 22.969], [3.18, 8.513, 19.276], [9.347, 6.122, 13.337], [1.866, 5.339, 15.32], [8.273, 6.642, 17.17], [3.096, 8.968, 13.762], [8.629, 9.821, 13.742], [6.177, 5.077, 14.646], [1.433, 6.649, 14.485], [9.472, 6.808, 16.154], [8.375, 8.556, 14.485], [9.366, 7.387, 14.8], [3.805, 6.396, 15.586], [1.806, 4.355, 11.581], [6.076, 6.207, 13.643], [5.9, 7.485, 14.537], [5.603, 5.562, 16.012], [5.264, 10.028, 15.376], [4.419, 2.846, 14.821], [1.89, 1.978, 15.159], [2.853, 10.284, 17.194], [6.117, 6.656, 11.668], [8.058, 3.288, 17.426], [5.777, 2.638, 15.442], [5.632, 3.206, 17.224], [0.749, 3.616, 14.951]]}, "structure_after_r2SCAN": {"cell_angstrom": [10.5, 10.5, 28.0], "elements": "Si O Si O O O O O O Si O O Si O O O Si O O O Si O O O Si O O O O O Si O Si Si Si Si Si Si O O O O O Si Si O O O Si O O Si O Si Si O O Si O Si O O O O Si O O O O O Si O O Hf O O O O O O O O Hf Hf O Hf O O Hf O O O O O O O O O Hf Hf Hf Hf Hf Hf Hf O Hf O O O O O Hf Hf Hf Hf O O O Hf O O O Hf O O O Hf O O O O O Hf Hf O O O O Hf O Hf O O Mg O O Mg O Be Be Be Be O Mg O O Be O Mg O O O Mg O Be O Mg", "tags": "001010011000010001111111000001010000111000110110110101100110010001101110211221221112112121212112221212111221111211212211222211222212122112121221111111111111111111111111", "positions_angstrom": [[4.132, 8.754, 5.728], [2.688, 8.373, 5.027], [0.853, 9.625, 11.096], [7.721, 10.191, 6.09], [8.231, 7.238, 12.353], [3.812, 10.216, 6.336], [1.936, 1.716, 5.847], [2.081, 1.869, 10.421], [4.739, 8.226, 11.788], [5.612, 3.394, 6.44], [0.353, 2.418, 7.937], [10.269, 0.332, 6.443], [8.254, 7.881, 8.264], [9.281, 2.88, 10.101], [8.756, 3.938, 7.699], [3.432, 5.638, 8.147], [9.342, 2.672, 8.53], [1.327, 10.144, 9.615], [9.894, 4.231, 14.19], [6.628, 2.709, 10.343], [3.706, 8.871, 10.758], [4.136, 3.462, 10.299], [8.225, 1.035, 11.669], [9.937, 5.837, 11.132], [0.407, 1.832, 6.398], [3.043, 1.366, 8.116], [9.001, 9.326, 8.247], [4.945, 4.82, 6.017], [0.233, 7.231, 5.348], [10.252, 8.45, 10.915], [9.237, 6.753, 5.787], [3.531, 7.92, 9.478], [8.638, 3.799, 6.072], [2.546, 6.866, 8.772], [3.883, 5.871, 6.592], [1.753, 7.31, 5.874], [1.098, 5.684, 11.277], [8.025, 2.535, 11.084], [3.884, 10.379, 10.156], [9.83, 2.774, 5.571], [2.514, 5.866, 5.696], [5.71, 3.415, 8.045], [9.34, 1.739, 13.889], [8.669, 3.226, 13.848], [7.04, 8.724, 5.87], [3.113, 2.518, 12.655], [2.287, 9.013, 11.71], [8.46, 1.379, 8.052], [5.617, 3.828, 9.665], [0.233, 0.248, 12.078], [4.424, 7.41, 6.616], [9.129, 7.308, 11.02], [5.634, 8.903, 5.066], [2.851, 3.054, 11.163], [9.261, 0.467, 12.813], [9.16, 6.843, 7.41], [8.917, 5.226, 5.359], [2.609, 0.682, 9.503], [8.093, 7.38, 9.78], [3.354, 1.25, 6.548], [6.888, 8.104, 7.392], [1.281, 6.294, 12.75], [7.098, 3.296, 5.775], [4.581, 2.198, 6.036], [8.854, 0.055, 7.202], [7.319, 3.642, 14.691], [4.128, 0.174, 13.865], [1.863, 7.658, 7.494], [5.989, 5.297, 10.133], [1.543, 6.403, 9.916], [3.659, 1.729, 13.989], [8.114, 7.74, 5.124], [9.796, 1.234, 22.541], [7.37, 1.187, 17.268], [8.721, 8.204, 18.845], [6.986, 1.232, 22.591], [9.796, 4.737, 22.539], [0.786, 8.217, 18.527], [2.056, 2.983, 20.78], [4.552, 8.233, 22.542], [8.688, 10.026, 16.981], [0.691, 6.493, 16.708], [2.067, 8.335, 16.846], [0.591, 9.981, 22.168], [8.211, 3.584, 12.32], [4.726, 2.944, 18.444], [4.547, 1.239, 22.537], [3.362, 4.735, 18.922], [8.424, 1.234, 21.068], [8.718, 1.21, 18.953], [4.588, 6.482, 20.582], [5.886, 1.201, 18.677], [9.802, 8.235, 22.542], [5.87, 4.636, 18.707], [2.241, 7.784, 14.854], [4.544, 4.737, 22.543], [6.986, 4.732, 22.592], [4.581, 2.99, 20.582], [7.216, 4.701, 17.231], [5.841, 6.483, 22.168], [7.594, 8.257, 16.985], [3.175, 4.734, 21.066], [10.002, 3.015, 18.41], [10.021, 6.487, 18.5], [4.66, 6.379, 18.544], [7.307, 2.984, 20.779], [0.593, 6.483, 22.164], [0.679, 4.766, 18.651], [7.358, 8.09, 14.963], [0.9, 10.014, 16.73], [0.686, 1.313, 18.498], [9.833, 2.982, 20.585], [2.084, 4.743, 17.168], [2.084, 1.281, 16.986], [8.423, 4.734, 21.068], [4.601, 10.078, 18.454], [9.836, 9.982, 20.584], [1.737, 4.734, 22.589], [8.635, 4.809, 18.916], [10.114, 10.005, 18.404], [1.736, 1.232, 22.595], [6.993, 8.235, 22.594], [7.31, 9.982, 20.776], [5.836, 2.984, 22.166], [3.337, 6.499, 17.016], [4.865, 8.039, 14.683], [7.312, 6.485, 20.781], [5.844, 9.982, 22.166], [2.06, 9.984, 20.78], [4.586, 9.98, 20.585], [6.096, 9.614, 17.169], [9.836, 6.485, 20.582], [3.294, 3.049, 17.053], [3.179, 8.235, 21.068], [3.172, 1.234, 21.069], [6.392, 6.985, 17.904], [3.346, 1.203, 18.848], [2.062, 6.485, 20.774], [6.72, 1.006, 15.381], [0.587, 2.982, 22.168], [0.791, 3.124, 16.67], [8.428, 8.234, 21.069], [1.743, 8.232, 22.591], [3.677, 8.256, 18.881], [9.579, 5.851, 13.16], [2.225, 5.103, 15.002], [8.714, 6.343, 16.796], [3.453, 8.822, 13.535], [8.815, 9.637, 13.484], [6.297, 4.878, 14.472], [1.681, 6.44, 14.256], [9.913, 6.58, 15.813], [8.638, 8.196, 13.935], [9.785, 7.204, 14.489], [4.074, 6.262, 15.197], [1.715, 4.214, 11.287], [6.036, 5.993, 13.458], [6.153, 7.303, 14.346], [5.831, 5.402, 15.857], [5.623, 9.901, 15.044], [4.817, 2.698, 14.515], [2.284, 1.735, 14.934], [3.394, 10.043, 16.822], [6.048, 6.59, 11.568], [8.526, 2.982, 17.068], [6.109, 2.448, 15.268], [6.078, 2.928, 16.879], [1.154, 3.381, 14.657]]}, "run_times": ["melt and quench of 2 cells with the learned potential PET-MAD, 64 runs (168 atoms): 2,767 to 6,503 s each on 4 vCPUs (AMD EPYC, Intel Xeon).", "r²SCAN relaxation, 128 runs (168 atoms): 121 to 727 s each on 16 vCPUs (AMD EPYC, Intel Xeon).", "HSE06 single point, 4 runs (168 atoms): 395 to 955 s each on 16 vCPUs (AMD EPYC, Intel Xeon)."]}